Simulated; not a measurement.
{"formula": "ZnBeTe2", "space_group": "Pmn2_1", "property": "orbital make-up of the electronic states", "method": {"name": "r²SCAN+rVV10, with Löwdin's projections of the states", "program": "our DFT code", "known_error": "In our tests on 61 crystals, our DFT code and VASP agreed within 0.05 eV on a centre and 1 point on a share nine times in ten, but another choice of orbitals often changes a share by 10 to 60% of itself, and typically moves a centre by 0.1 eV, or by 0.3 for an early metal's d and 0.7 for a metal's p."}, "notes": ["Our DFT code projects the states on free atoms' orbitals, made orthogonal by Löwdin's method, and our own script averages over energy, so counts and shares are approximate.", "A shell's centre is the mean energy of the middle 80% of its filled states, over all its element's atoms, and its marks are the means around their 10% and 90% points. Its count includes its share of the bonds, so a formally empty shell has one too.", "In our tests against measurement (in arXiv:1505.05245 and arXiv:2007.11150), r²SCAN put the d states of Zn and Cd 1.6 to 3.2 eV too high.", "Energies are from the valence-band top, and states are counted down to −17 eV. A shell may have gaps between its marks, so its centre is a mean and needn't be a level. Weight in a distant band can pull a mark far out, and the centre too.", "The shares of the highest filled and the lowest empty state are means over any states that are degenerate with them. Those within 0.3 eV can differ, since a flatter band nearby can outweigh that state.", "These states are calculated without spin–orbit coupling, which would split Te 5p.", "The remaining notes are on the crystal's structure and ground state.", "The gap in r²SCAN+rVV10 is typically 20 to 30% too narrow, by our tests.", "With spin–orbit coupling a gap in r²SCAN+rVV10 is usually too narrow, so it needn't be nearer the real one than the gap without."], "caution": "Some of these results are doubtful; see the notes after them.", "structure": {"cell": {"a": 4.134, "b": 8.298, "c": 5.859}, "sites": [["Zn", "2a", 0, 0.1342, 0], ["Be", "2a", 0, 0.6169, 0.0012], ["Te", "2a", 0, 0.3887, 0.2671], ["Te", "2a", 0, 0.8626, 0.2289]], "relaxed_in": "r²SCAN+rVV10", "starting_structure": "a calculated one from the Alexandria database"}, "values": {"filled_shells": {"Zn 3d": {"electrons_per_atom": 10.0, "centre_eV": -7.03, "lower_mark_eV": -7.2, "upper_mark_eV": -6.9}, "Te 5s": {"electrons_per_atom": 1.6, "centre_eV": -11.33, "lower_mark_eV": -12.0, "upper_mark_eV": -8.4}, "Te 5p": {"electrons_per_atom": 4.6, "centre_eV": -2.75, "lower_mark_eV": -5.2, "upper_mark_eV": -1.0}}, "shares_within_0.3_eV_of_the_valence_band_top_percent": {"Te 5p": 91, "Zn 3d": 3, "the rest": 6}, "shares_within_0.3_eV_of_the_conduction_band_bottom_percent": {"Te 5p": 10, "Te 5s": 8, "the rest": 82}, "shares_of_the_highest_filled_state_percent": {"Te 5p": 93, "Zn 3d": 3, "the rest": 4}, "shares_of_the_lowest_empty_state_percent": {"Te 5s": 12, "Te 5p": 4, "the rest": 83}}, "ground_state": {"method": "r²SCAN+rVV10", "program": "our DFT code", "energy_above_hull_meV_per_atom": 13, "magnetic_order": "none"}, "notes_on_the_results": {"notes": ["The rest of the states lies in shells that aren't named, such as most elements' outer s, or in no orbital, as between the atoms. At the conduction-band bottom it is so large that the named shells are a poor description. Most metals' empty p shells aren't projected on, so their neighbours' counts and shares take in part of that weight."]}, "run_times": {"this_property": ["Our DFT code, r²SCAN+rVV10 single point with density of states (8 atoms, 90 k-points, 980-point k-mesh for the density of states): 15 s on 16 vCPUs (AMD EPYC)."]}}